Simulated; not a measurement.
{"formula": "C12H8Br2CoN4", "space_group": "P-1", "property": "relaxed structure and formation energy", "method": {"name": "r²SCAN+rVV10", "program": "dft", "known_error": "On molecular and organic crystals with hydrogen in our tests, none with a Hubbard U, it put 14 formation energies 0.1 eV per atom below their measured enthalpies, and made volumes 5% too small, on average. Its competing phases and elements may have used any of our builds. Put on one zero, their energies agreed within 0.13 meV per atom in nine of ten, but about one magnetic run in fifty ended in another state."}, "notes": ["DFT took every step of the relaxation. No distortion of lower symmetry was looked for, except any that an order of spins or orbitals brings, so the crystal may be unstable against one.", "The hull is built from a list of measured and predicted phases of these elements, in the same method. Most of those were relaxed by a learned potential and then loosely by DFT, which in a few left the potential's cell as it was.", "In our tests the cohesive energies of 22 transition metals missed by 0.4 eV per atom on average, and a compound carries its elements' errors in proportion.", "The formation energy leaves out zero-point energy, which matters with so much hydrogen.", "An organic compound can lie far above the hull and still keep, since its bonds change only over high barriers.", "The groups are judged by their atoms' distances, and leave out bonds to metals.", "A label such as Co1 counts that element's sites, in the structure's order.", "Our list of phases has no other structure of this formula, so none was compared.", "Without a U, the gap in r²SCAN+rVV10 of a compound with moments on an open d shell can be several times too narrow.", "r²SCAN+rVV10 can choose the wrong magnetic order, or give one to a crystal that really has none."], "caution": "Some of these results are doubtful; see the notes after them.", "structure": {"cell": {"a": 3.684, "b": 13.414, "c": 13.437, "alpha": 86.71, "beta": 87.1, "gamma": 83.95}, "sites": [["Co", "1a", 0, 0, 0], ["Co", "1g", 0, 0.5, 0.5], ["C", "2i", -0.0074, 0.1556, 0.8259], ["C", "2i", 0.051, 0.193, 0.7288], ["C", "2i", 0.0725, 0.4982, 0.2772], ["C", "2i", 0.1332, 0.3368, 0.345], ["C", "2i", 0.1701, 0.4659, 0.1818], ["C", "2i", 0.0846, 0.9929, 0.7779], ["C", "2i", 0.1346, 0.1278, 0.6529], ["C", "2i", 0.1893, 0.5404, 0.1025], ["C", "2i", 0.1493, 0.025, 0.6785], ["C", "2i", 0.229, 0.2987, 0.2524], ["C", "2i", 0.2529, 0.3632, 0.1686], ["C", "2i", 0.2376, 0.9507, 0.6074], ["N", "2i", 0.0596, 0.4356, 0.3576], ["N", "2i", 0.0126, 0.0567, 0.8503], ["N", "2i", 0.2051, 0.6044, 0.0414], ["N", "2i", 0.3138, 0.8873, 0.5529], ["H", "2i", 0.0337, 0.2729, 0.7121], ["H", "2i", -0.0696, 0.2051, 0.8868], ["H", "2i", 0.0058, 0.577, 0.2894], ["H", "2i", 0.1165, 0.2879, 0.4117], ["H", "2i", 0.1888, 0.1546, 0.5767], ["H", "2i", 0.0966, 0.9137, 0.8], ["H", "2i", 0.2892, 0.2184, 0.246], ["H", "2i", 0.3326, 0.336, 0.0956], ["Br", "2i", 0.4405, 0.129, 0.0383], ["Br", "2i", 0.4625, 0.6269, 0.4434]], "relaxed_in": "r²SCAN+rVV10", "before_relaxation": {"source": "a measured one from the Crystallography Open Database", "space_group": "P-1", "cell": {"a": 3.757, "b": 13.625, "c": 13.868, "alpha": 87.38, "beta": 82.34, "gamma": 82.41}, "sites": [["Co", "1a", 0, 0, 0], ["Co", "1g", 0, 0.5, 0.5], ["C", "2i", 0.046, 0.154, 0.859], ["C", "2i", 0.065, 0.204, 0.767], ["C", "2i", 0.067, 0.508, 0.287], ["C", "2i", 0.107, 0.348, 0.341], ["C", "2i", 0.125, 0.481, 0.192], ["C", "2i", 0.126, 0.993, 0.797], ["C", "2i", 0.129, 0.138, 0.688], ["C", "2i", 0.136, 0.556, 0.119], ["C", "2i", 0.157, 0.036, 0.705], ["C", "2i", 0.163, 0.318, 0.246], ["C", "2i", 0.174, 0.383, 0.171], ["C", "2i", 0.204, 0.965, 0.631], ["N", "2i", 0.058, 0.443, 0.36], ["N", "2i", 0.07, 0.055, 0.871], ["N", "2i", 0.15, 0.618, 0.062], ["N", "2i", 0.243, 0.905, 0.575], ["H", "2i", 0.021, 0.283, 0.76], ["H", "2i", 0.033, 0.187, 0.923], ["H", "2i", 0.041, 0.579, 0.299], ["H", "2i", 0.091, 0.299, 0.394], ["H", "2i", 0.166, 0.162, 0.62], ["H", "2i", 0.175, 0.918, 0.805], ["H", "2i", 0.188, 0.249, 0.229], ["H", "2i", 0.226, 0.358, 0.105], ["Br", "2i", 0.42, 0.123, 0.045], ["Br", "2i", 0.469, 0.623, 0.453]]}}, "values": {"formation_energy_eV_per_atom": 0.015, "energy_above_hull_meV_per_atom": 285, "cohesive_energy_eV_per_atom": 5.11, "band_gap_eV": 1.56, "gap_is_direct": true, "least_direct_gap_eV": 1.56, "density_g_per_cm3": 2.15, "volume_Å3_per_atom": 12.2, "magnetic_order": "ferrimagnetic", "kind_of_order_is_decided_in_this_method": false, "net_moment_μB_per_formula_unit": 0.0, "covalent_groups_of_non_metals_per_formula_unit": {"C6H4N2": 2}, "dimensions_of_bonding": 1, "is_polar": false, "nearest_neighbours_Å": {"C–H": 1.08, "C–N": 1.16, "C–C": 1.38, "Co–N": 2.11, "Co–Br": 2.58}, "neighbours": {"Co1 and Co2": "2 N at 2.11 to 2.14 Å (180° apart) and 4 Br at 2.58 to 2.60 Å [CoN₂Br₄ octahedron]", "C1, C3, C4 and C6": "1 H at 1.08 Å, 1 N at 1.33 to 1.34 Å and 1 C at 1.39 to 1.40 Å (N–C–C 122 to 123°)", "C2, C7, C10 and C11": "1 H at 1.08 Å and 2 C at 1.38 to 1.40 Å (C–C–C 117 to 120°)", "C5 and C9": "3 C at 1.40 to 1.42 Å", "C8 and C12": "1 N at 1.16 Å and 1 C at 1.42 Å (N–C–C 177°)", "N1 and N2": "2 C at 1.33 to 1.34 Å (118° apart) and 1 Co at 2.11 to 2.14 Å", "N3 and N4": "1 C at 1.16 Å", "H1, H2, H3, H4, H5, H6, H7 and H8": "1 C at 1.08 Å", "Br1 and Br2": "2 Co at 2.58 to 2.60 Å (91° apart)"}, "shortest_distances_of_other_pairs_Å": {"Co–Co": 3.68}, "lowest_mixture_of_other_formulas": [{"formula": "NH4Br", "space_group": "P-43m", "share_of_atoms": 0.444, "formation_energy_eV_per_atom": -0.6, "structure_is_from": "the Materials Project"}, {"formula": "C", "share_of_atoms": 0.444}, {"formula": "N2", "space_group": "P4_2/mnm", "share_of_atoms": 0.074, "formation_energy_eV_per_atom": -0.047, "structure_is_from": "the Materials Project"}, {"formula": "Co", "share_of_atoms": 0.037}], "energy_above_that_mixture_meV_per_atom": 285}, "measured": ["Measured at 298 K: a = 3.757 Å, b = 13.625 Å, c = 13.868 Å, α = 87.38°, β = 82.34° and γ = 82.41° (Heine et al., CrystEngComm, 2018; COD 7231799). The relaxed volume is 5.5% smaller. In the measured cell, the relaxed fractional coordinates put the farthest atom 0.69 Å from its measured place. One Co atom's 2 nearest N in the measured crystal lie at a mean of 1.91 Å, and in the relaxed one the same atoms lie at a mean of 2.11 Å. One C atom's nearest N in the measured crystal lies at 1.13 Å, and in the relaxed one those two lie 1.16 Å apart. Either the calculation or the measurement may be at fault, since published coordinates are often much less sure than the cell."], "notes_on_the_results": {"notes": ["The crystal's relaxation moved far from the starting structure.", "Its volume ends 6% smaller than in the measured structure from which it began. The calculation leaves out thermal and zero-point expansion.", "An atom of Co has a shortest bond of 2.11 Å, against 1.91 in the starting structure. So it may have ended in a higher spin state than the real crystal's, and then the structure, moments and gap aren't the real one's.", "Through its 2 N and 4 Br, each Co shares edges with 2 Co. That count leaves out C.", "The strongest bonds, judged by their lengths, form chains, and the shortest contact between those is H–H at 2.00 Å. Between atoms other than H it is C–N at 3.31 Å.", "Started from a learned potential's guess instead, DFT ends with 36 of the 54 atoms over 0.15 Å from the places that are given, by up to 0.47 Å for H, in a cell that is strained by up to 9%, and with other spins. That is 5 meV lower for all 54 atoms together, though on another k-mesh.", "The formation energy is relative to ferromagnetic fcc Co (lower in r²SCAN+rVV10 than its usual form), graphite, N₂ molecules, H₂ molecules and solid Br₂.", "The magnetic order is undecided, since the lowest states are too close to rank with confidence. Its opposed Co moments are equal, as in an antiferromagnet, and it counts as ferrimagnetic only because no symmetry relates their sites.", "The band gap is direct, at the zone-boundary point k = (0, 0.5, 0). Both edges of the gap belong to the spin of the positive moments. The conduction bands are as low at the zone-boundary point k = (0, 0, 0.5), to within 0.01 eV. Here k is in the reciprocal axes of the conventional cell."]}, "run_times": {"relaxation_and_ground_state": ["The learned potential PET-OMat, first guess at the structure, which DFT may not use (54 atoms): 26 s on 4 vCPUs (AMD EPYC).", "r²SCAN+rVV10 single point, 32 runs: from 9 s (54 atoms, 10 k-points, light settings) to 43 s (108 atoms, 8 k-points, spin-polarised, light settings) on 16 vCPUs, summing to 12 min.", "r²SCAN+rVV10 relaxation, 14 runs (spin-polarised): from 37 s (108 atoms, 8 k-points, 2 steps) to 5.9 min (108 atoms, 32 k-points, 2 steps) on 16 vCPUs (AMD EPYC), summing to 28 min.", "r²SCAN+rVV10 single point with band energies, 2 runs (54 atoms, 64 k-points, spin-polarised): 86 s (bands at 68 k-points) and 1.9 min (bands at 106 k-points) on 16 vCPUs (AMD EPYC).", "Together these used 12 vCPU-hours."]}}